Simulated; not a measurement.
{"step": "Mo((CH3)3CN)2Cl2* → Mo(CH3C(CH2)(CH3)N)((CH3)3CN)Cl2* + H*", "covered_by": "(CH3)3CN*, 4 in the cell, or 2.3 a nm²", "face": "Mo(110)", "about": "Part of a network of reactions for the thermal atomic layer deposition of Mo on itself. The slab was cut from the crystal at rev-vdW-DF2's lattice (a = 3.149 Å), and is 6.7 Å thick, with its lowest 50% of atoms held. In rev-vdW-DF2's tests of this slab with Cl, CO and an adatom, a finer k-mesh than the energies' moved an energy of adsorption by up to 0.03 eV (1.5%), a wider cell (where the site was the same) by 0.02 eV (0.8%), and more held layers by 0.02 eV (0.9%), where the percentages are of those energies' mean size. ", "method": "Plane-wave PAW DFT in our DFT code. rev-vdW-DF2 made the structures and vibrations, from starts that learned potentials proposed, and r²SCAN+rVV10, optB88-vdW and RPBE are single points on those structures. optB88-vdW is close kin to rev-vdW-DF2, so their agreement shows little. RPBE has no dispersion, so it binds large fragments too weakly, to the slab and to each other. A star marks what is adsorbed. Energies are electronic, with no zero-point energy unless they say so. PET-MAD ran with D3 dispersion. The slab is Mo100, with its lowest 50 atoms held, in a cell of 1.75 nm² by 25 Å, with a dipole correction. Its k-mesh is 2×2 shifted for structures and 3×3 for energies, which are extrapolated from a Gaussian smearing of 0.2 eV. Each energy had a search for lower electronic states. rev-vdW-DF2's also tested for a magnet, and the other methods have spin only where it found one. In a bond or a structure the slab's atoms are marked (s) and the layer's (l), and z is from the slab's highest atom under the layer alone. Atoms count as bonded within 1.22 times the sum of their covalent radii plus 0.1 Å, and hollows of different stacking aren't told apart. Wavenumbers are with the slab held still, so by the reduced mass the stretch of a bond to one of its atoms is too low, by up to about half where that atom is much the lighter. The layer is held still too, so the stretch of a heavy atom's bond to one of its light atoms can be several times too low. The layer's copies are spectators, and whatever the equation names is added to them. Every structure has that same count, which stay whole on the slab but are arranged anew, and its energy is taken against the layer alone, as its own search arranged it, which needn't be the lowest way. What is added can squeeze the spectators into the rest of a small cell, which can cost more than on a wide face at this coverage. Only a metal atom that is added, bare or in a complex, may bond to spectators, and not if one of its ligands is their like. Any other bond to one counts as another species, and so as another step. Whether such a layer would form, or last at a process's temperature, isn't tested here. Each reactant and product is at its lowest found, in a cell of its own with the whole layer. But Mo((CH3)3CN)2Cl2* was sought by landing the free molecule, so a lower form may lie behind a barrier. A path may pass through such a form, and the values still count from the given one.", "the_layer_alone_in_rev-vdW-DF2": {"copies_by_their_bonds": {"N to 3 Mo": 4}}, "search": "The learned potential PET-MAD began 18 scans and 40 guesses with the bonds half made, tried tops in 112 further arrangements of the spectators, and refined the lowest. A further search put DFT's top on the clean face among the spectators. DFT tried only the lowest few paths, and a lower one may exist. Moves between sites, of the spectators too, are taken to be faster than the step.", "known_errors": ["Against 15 barriers of small molecules on Ru, Rh, Ir and NiAl, derived from measurements (three are those of functionals that match molecular beams, one of them RPBE), the mean absolute error was 0.41 eV (46% of the mean size) in rev-vdW-DF2, 0.50 (55%) in r²SCAN+rVV10, 0.35 (39%) in optB88-vdW and 0.16 (18%) in RPBE. On average rev-vdW-DF2 put the 7 from the gas 0.56 eV (77%) too low, the 5 splittings on the surface 0.29 eV (31%) too low and the 3 recombinations 0.28 eV (22%) too high. In rev-vdW-DF2, 29 differences between them of over 0.2 eV (0.87 on average) were 58% off, and 86% had the right sign. So rev-vdW-DF2 missed our pass mark (0.2 eV and 25%, with differences under 50% off and 85% right in sign). RPBE met it. Trends between faces are barely tested. No measured case had a halogen, a precursor or a large ligand, or was on Mo or a silicide.", "In all 26 whole reactions that were checked against tabulated enthalpies (of metal halides, carbonyls and RuO₄), all four methods put the way from the gaseous precursor to the film too far uphill, by a mean 1.6 to 1.9 eV a molecule (47% to 57% of the mean size). Their spread doesn't show this error, and how it's shared among the steps is unknown.", "That check is of clean faces. Among spectators only two values were checked, water's binding among O on Ru and CO's barrier to burning among O on Rh (with 0.44 of a layer, against the measured 0.5), and the mean absolute error was 0.18 eV (20% of the mean size) in rev-vdW-DF2, 0.33 (37%) in r²SCAN+rVV10, 0.18 (21%) in optB88-vdW and 0.27 (30%) in RPBE. These are too few for a pass.", "A lower arrangement may exist. A fragment that is no step's reactant has seldom had such a start.", "Of 161 random states and tops on covered faces, a search twice as long from another seed found one lower by over 0.1 eV for 29 (18%), by 1.12 eV at most, and only a higher one for 25. It found one for 1 of the 2 that had none.", "In 14 random cases with no spin in the narrower cells, VASP's r²SCAN+rVV10 gave the saddles' heights over their two ends within 0.008 eV of this program's on average (1.0% of their mean size), and 0.04 eV at worst."], "outcome": "The top is a saddle that was converged on DFT's forces, with a negative curvature along its mode. DFT relaxations from its two sides gave the structures before and after it. Those could stop at 0.05 eV/Å, so either may be a shelf and no true minimum.", "top_above_the_reactants_eV": {"covered": {"rev-vdW-DF2": 0.68, "r²SCAN+rVV10": 0.79, "optB88-vdW": 0.75, "RPBE": 0.87, "range": "0.19 eV, 25% of their mean size (0.11 eV without RPBE)"}, "clean": {"rev-vdW-DF2": 0.7, "r²SCAN+rVV10": 0.73, "optB88-vdW": 0.81, "RPBE": 0.86}}, "top_above_the_free_molecule_eV": {"covered": {"rev-vdW-DF2": -2.76, "r²SCAN+rVV10": -3.35, "optB88-vdW": -2.81, "RPBE": 2.54, "range": "5.89 eV, 206% of their mean size (0.59 eV without RPBE)", "signs": "differ, but only by RPBE's"}, "clean": {"rev-vdW-DF2": -4.83, "r²SCAN+rVV10": -5.39, "optB88-vdW": -4.73, "RPBE": -1.46}}, "rise_of_the_top_from_the_clean_face_eV": {"rev-vdW-DF2": 2.07, "r²SCAN+rVV10": 2.04, "optB88-vdW": 1.92, "RPBE": 4.0, "range": "2.08 eV, 83% of their mean size (0.15 eV without RPBE)", "signs": "agree"}, "entrance": "PET-MAD pressed the molecule through the layer onto the slab and lifted it off in several ways, and DFT relaxed only the highest point of the lowest one or two, with the height of its centre held and springs that keep its bonds from stretching far, which can raise it. A point whose layer then moved by over 0.8 Å is passed over, so the easiest way in may be lower. It lay 4.5 Å from the slab, and at -0.54 eV against the free molecule in rev-vdW-DF2. So no clear barrier over the gas was seen, but the potential may hide one further in. The layer moved by up to 0.3 Å in that relaxation, so a point further in may lie higher.", "rates": {"about": "By transition-state theory, at kT/h over the highest in free energy of the top and the two sides, with no tunnelling, diffusion or count of equivalent paths. Where two fragments meet, a constant is per site, and is to be multiplied by both coverages. The adsorbate's atoms vibrate harmonically on a rigid slab, with imaginary modes and those under 50 cm⁻¹ raised to that, which understates the entropy of what is loosely bound. They leave out the layer's own vibrations and the entropy of its arrangements. The products apart have no energy here, so no rise to them is counted.", "°C": [200, 300, 400], "forward": {"rev-vdW-DF2_zero_point_change_to_the_top_eV": -0.19, "rev-vdW-DF2_prefactor_over_the_top_at_300_°C_per_s": "7.9e+12", "log10_rate_constant_per_s": {"rev-vdW-DF2": [7.5, 8.5, 9.3], "r²SCAN+rVV10": [6.4, 7.6, 8.5], "optB88-vdW": [6.8, 8.0, 8.8], "RPBE": [5.5, 6.8, 7.8], "range": [2.0, 1.7, 1.5], "range_without_RPBE": [1.1, 0.9, 0.8]}}, "from_the_gas": {"about": "Of an ideal gas that is trapped at every collision, and then either leaves or takes this step, on 15 sites a nm². It assumes a free way to where the path begins, which may be a ready hole in the layer, so the real chance may be orders of magnitude lower.", "collisions_per_site_and_s_at_10_Pa": [4600.0, 4200.0, 3900.0], "log10_chance_per_collision_if_the_way_in_is_free": {"rev-vdW-DF2": [0.0, 0.0, 0.0], "r²SCAN+rVV10": [0.0, 0.0, 0.0], "optB88-vdW": [0.0, 0.0, 0.0], "RPBE": [-34.7, -30.2, -26.9], "range": [34.7, 30.2, 26.9], "range_without_RPBE": [0.0, 0.0, 0.0]}}}, "in_rev-vdW-DF2": {"apart": {"Mo((CH3)3CN)2Cl2*": "Mo to 3 Mo; N to 1 Mo (×2); Cl to 1 Mo; Cl to 3 Mo"}, "along_the_path": {"before": {"eV_against_the_top_on_the_structures_mesh": -0.64, "parting_C2–H3_Å": 1.12, "bonded": "Mo to 4 Mo; N to 2 Mo; N to 1 Mo; Cl to 2 Mo; Cl to 1 Mo"}, "top": {"eV_against_the_top_on_the_structures_mesh": 0.0, "parting_C2–H3_Å": 1.56, "bonded": "Mo to 4 Mo; C to 1 Mo; H to 2 Mo; N to 2 Mo; N to 1 Mo; Cl to 2 Mo; Cl to 1 Mo"}, "after": {"eV_against_the_top_on_the_structures_mesh": -0.78, "parting_C2–H3_Å": 2.71, "bonded": "Mo to 4 Mo; C to 2 Mo; H to 3 Mo; N to 2 Mo; N to 1 Mo; Cl to 2 Mo; Cl to 1 Mo"}}, "at_the_top": {"bonds_to_the_slab_Å": {"Mo1–Mo(s)": [2.31, 2.96, 3.04, 3.4], "C2–Mo(s)": [2.35], "H3–Mo(s)": [1.82, 2.07], "N15–Mo(s)": [2.17, 2.24], "N29–Mo(s)": [2.0], "Cl30–Mo(s)": [2.51, 2.63], "Cl31–Mo(s)": [2.61]}, "own_bonds_Å": {"C2–C6": 1.52, "C6–C7": 1.53, "C6–C11": 1.53, "Mo1–N15": 1.99, "C6–N15": 1.49, "C16–C20": 1.54, "C20–C21": 1.53, "C20–C25": 1.53, "Mo1–N29": 1.98, "C20–N29": 1.49, "Mo1–Cl30": 2.81, "Mo1–Cl31": 2.45}, "bader_charge_e": -2.16, "bader_charges_e": {"Mo1": 1.18, "C2": -0.24, "C6": 0.34, "C7": 0.02, "C11": 0.01, "N15": -1.19, "C16": -0.01, "C20": 0.35, "C21": 0.01, "C25": 0.02, "N29": -1.13, "Cl30": -0.62, "Cl31": -0.61}, "work_function_eV": {"the_layer_alone": 3.71, "with_it": 3.41}, "wavenumbers_cm-1": "924i 87 92 96 100 108 124 133 150 157 160 174 176 186 197 206 216 220 231 245 256 268 274 285 286 296 347 356 366 399 409 482 486 496 501 544 570 624 710 779 816 893 902 902 905 914 934 940 960 1007 1011 1016 1044 1136 1150 1187 1194 1206 1211 1329 1332 1337 1348 1363 1364 1406 1414 1415 1422 1427 1432 1434 1442 1444 1457 1618 2840 2904 2928 2930 2936 2940 2970 2988 2992 2995 3000 3019 3037 3038 3054 3083 3084", "to_the_nearest_spectators_Å": ["H5–H(l) 1.92", "H4–C(l) 2.32", "Cl31–H(l) 2.44"], "structure_Å": "Mo1 0.00 0.00 1.94; C2 -1.09 -4.20 2.33; H3 0.12 -4.40 1.35; H4 -0.86 -5.02 3.01; H5 -2.19 -4.15 2.20; C6 -0.58 -2.88 2.87; C7 -1.53 -2.39 3.98; H8 -1.59 -3.15 4.77; H9 -1.18 -1.45 4.43; H10 -2.53 -2.23 3.57; C11 0.81 -3.05 3.48; H12 1.16 -2.11 3.93; H13 1.54 -3.34 2.70; H14 0.80 -3.82 4.27; N15 -0.54 -1.91 1.74; C16 1.42 0.68 4.63; H17 0.70 1.50 4.45; H18 1.88 0.86 5.61; H19 0.87 -0.27 4.70; C20 2.51 0.64 3.54; C21 3.23 2.00 3.53; H22 4.01 2.01 2.75; H23 2.52 2.81 3.32; H24 3.70 2.18 4.51; C25 3.53 -0.44 3.86; H26 4.28 -0.44 3.06; H27 4.04 -0.24 4.82; H28 3.08 -1.44 3.89; N29 1.93 0.36 2.20; Cl30 0.12 2.80 2.06; Cl31 -2.28 0.62 2.57; Mo(s) -1.97 -2.00 0.02; Mo(s) -0.20 0.61 -0.28; Mo(s) 0.73 -2.11 -0.01; Mo(s) 2.51 0.48 0.29; Mo(s) -1.09 -4.64 0.01; Mo(s) 1.59 -4.62 -0.08; Mo(s) -1.16 3.18 -0.07; Mo(s) 1.62 3.10 -0.08; Mo(s) -2.94 0.59 0.05; H(l) -3.27 -4.92 3.59; C(l) -0.64 -7.33 3.11; H(l) -4.13 -0.80 3.30"}}, "notes": ["In RPBE the reactant lies above the free molecule at this structure, so barriers and rates from that state mean little there."], "doubts": ["Some of these results are doubtful; see the notes after them."], "notes_on_the_results": {"doubts": ["On PET-MAD 9 of 56 starts of Mo((CH3)3CN)2Cl2* broke up, so it may split where it reaches the slab, as most of those starts put it in a ready hole in the layer. Its state is only the lowest that stayed whole.", "In rev-vdW-DF2 1 of 5 starts of Mo((CH3)3CN)2Cl2* on the clean face didn't stay as they were. The lowest of those became Mo((CH3)3CN)2Cl* + Cl*, 0.01 eV below the given state, which may be short-lived.", "On PET-MAD 58 of 112 starts of Mo((CH3)3CN)2Cl2* on the clean face broke up, so it may split as it lands. Its state is only the lowest that stayed whole."]}, "run_times": ["a search for a fragment's layers with the learned potential PET-MAD (226 atoms): 4,236 s on 16 vCPUs (AMD EPYC).", "anneals by molecular dynamics, and relaxations with a learned potential, and not DFT (156 atoms): 129 s on one shared H100.", "relaxations with a learned potential, and not DFT (156 atoms): 2 s on one shared H100.", "rev-vdW-DF2 relaxation of a slab in our DFT code, 4 runs (156 atoms): 178 to 287 s each on 16 vCPUs (AMD EPYC).", "a run of our DFT code that needed more memory, 2 runs (156 to 187 atoms): 284 to 413 s each on 16 vCPUs (AMD EPYC, Intel Xeon).", "rev-vdW-DF2 single point on a slab in our DFT code, with a search for lower electronic states, 2 runs (156 to 187 atoms): 275 to 335 s each on 32 vCPUs (AMD EPYC).", "a search for a fragment's poses with the learned potential PET-MAD (131 atoms): 2,173 s on 16 vCPUs (AMD EPYC).", "a search for a step's saddles with the learned potential PET-MAD, 3 runs (131 to 187 atoms): 1,389 to 3,311 s each on 16 vCPUs (AMD EPYC, Intel Xeon).", "a search for a fragment's poses among spectators with the learned potential PET-MAD (187 atoms): 2,008 s on 16 vCPUs (AMD EPYC).", "rev-vdW-DF2 search for a saddle and its ends in our DFT code, with the learned potential PET-MAD choosing the steps, 3 runs (187 atoms): 2,418 to 3,718 s each on 16 vCPUs (AMD EPYC, Intel Xeon).", "r²SCAN+rVV10 single point on a slab in our DFT code, with a search for lower electronic states, 2 runs (156 to 187 atoms): 318 to 361 s each on 16 vCPUs (AMD EPYC).", "optB88-vdW single point on a slab in our DFT code, with a search for lower electronic states, 2 runs (156 to 187 atoms): 171 to 415 s each on 16 vCPUs (AMD EPYC, Intel Xeon).", "RPBE single point on a slab in our DFT code, with a search for lower electronic states, 2 runs (156 to 187 atoms): 93 to 115 s each on 16 vCPUs (AMD EPYC).", "rev-vdW-DF2 single point on a slab in our DFT code, with a search for lower electronic states (156 atoms): 101 s on 16 vCPUs (AMD EPYC).", "rev-vdW-DF2 force constants of an adsorbate by finite differences in our DFT code, 6 runs (187 atoms): 1,190 to 2,589 s each on 16 vCPUs (AMD EPYC, Intel Xeon)."]}